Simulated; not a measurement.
{"material": "amorphous B₀.₆Lu₀.₄O₁.₅ on GaN", "family": "amorphous insulators on GaN and silicon carbide", "design": {"channel": "GaN", "host": "B", "guest": "Lu", "share": 0.4, "nitrogen": 0}, "what": "one periodic stack of amorphous B₀.₆Lu₀.₄O₁.₅ and GaN(0001), with two interfaces", "formula": "Ga120Lu20B30H18N120O84", "method": "Quenched from the melt with the learned potential PET-MAD, and partly relaxed in r²SCAN with the channel's inner planes held. The barriers use this stack's line-up, HSE06 edges for the channel, and dielectric-dependent PBE0 edges for the vibrating glass. The channel is two mirrored halves, whose backs are capped with hydrogen and face each other across a gap.", "check_against_measurements": {"summary": "Barriers for holes were compared with 18 photoemission values from three groups, mostly of simple oxides on GaN. A change of insulator within one group's values was 0.63 eV off, against 1.03 eV for predicting no change, but among the metal oxides alone it was hardly better than predicting no change. Barriers for electrons failed the same check (1.6 eV off, no better than no change), and oxynitrides, the interface's own dipole and the other properties are unchecked.", "properties": {"barrier for holes": {"bar": "missed, with an error in a change of 0.63 eV, where 0.5 was allowed and predicting no change gives 1.03", "least_change_taken_as_resolved": "0.65 eV"}}, "failed": {"barrier for electrons": "an error in a change of 1.63 eV, against a bar of 0.50 and 1.60 for predicting no change"}}, "known_limit": "Against 12 measured cases on GaN and SiC, ten of this method's conduction edges were within about 0.8 eV, as often high as low. MgO's was about 3 eV too low, and that of an oxide of Al and Ti 1.5 eV too high. So a change in the barrier for electrons between insulators was no better than predicting none.", "caveats": ["By our own rule, a cell is partly crystallised if its cations' strongest Bragg peak is over half a perfect crystal's. Glassy ones have 0.15 to 0.4 of it, and some lie between.", "The hybrid's gaps of these glasses can miss those of real films by about 2 eV either way. Silica's is 9.9 eV against a measured 8.9 (Afanas'ev and Stesmans, 2000), and MgO's barriers on GaN are 2.3 eV for holes and 0.1 for electrons, against a measured 1.2 and 2.8 (Supardan and colleagues, 2019)."], "quench_ps": 13.8, "partly_crystallised": false, "strongest_bragg_peak_of_the_cations": 0.196, "barriers_ev": {"electrons": 3.886, "holes": 0.603}, "r2scan_gap_at_one_k_point_ev": 1.321, "largest_force_left_ev_angstrom": 0.334, "structure_from_learned_potential": {"lattice_angstrom": [[9.567, 5.524, 0.0], [-9.567, 5.524, 0.0], [0.0, 0.0, 45.702]], "sites_fractional": [["Ga", 0.9936, 0.4977, 0.6151], ["Ga", 0.1686, 0.8334, 0.6065], ["Ga", 0.006, 0.0024, 0.6129], ["Ga", 0.1626, 0.3338, 0.6111], ["Ga", 0.3392, 0.6691, 0.6127], ["Ga", 0.328, 0.1655, 0.613], ["Ga", 0.4957, 0.499, 0.6132], ["Ga", 0.6727, 0.8401, 0.6149], ["Ga", 0.495, 0.9901, 0.6139], ["Ga", 0.6572, 0.322, 0.6144], ["Ga", 0.834, 0.6705, 0.6135], ["Ga", 0.833, 0.1622, 0.6135], ["N", 0.1647, 0.6634, 0.6004], ["N", 0.3335, 0.0017, 0.5987], ["N", 0.166, 0.1695, 0.5983], ["N", 0.3317, 0.4996, 0.5989], ["N", 0.5066, 0.833, 0.5984], ["N", 0.4967, 0.3324, 0.6006], ["N", 0.6646, 0.6679, 0.6013], ["N", 0.8398, 0.0004, 0.5989], ["N", 0.6638, 0.1597, 0.6005], ["N", 0.8244, 0.4958, 0.6014], ["N", 0.0004, 0.8321, 0.5988], ["N", 0.9949, 0.3336, 0.5998], ["Ga", 0.1663, 0.6644, 0.5565], ["Ga", 0.3352, 0.0018, 0.5559], ["Ga", 0.1664, 0.1668, 0.5563], ["Ga", 0.3335, 0.5001, 0.5565], ["Ga", 0.5018, 0.8338, 0.5566], ["Ga", 0.5, 0.3335, 0.5572], ["Ga", 0.6661, 0.6676, 0.5576], ["Ga", 0.8338, 1.0, 0.5568], ["Ga", 0.6665, 0.1655, 0.5574], ["Ga", 0.8318, 0.499, 0.5578], ["Ga", 0.9987, 0.8334, 0.5558], ["Ga", 0.9987, 0.333, 0.557], ["N", 0.0, 0.5, 0.5431], ["N", 0.1667, 0.8333, 0.5431], ["N", 0.0, 0.0, 0.5431], ["N", 0.1667, 0.3333, 0.5431], ["N", 0.3333, 0.6667, 0.5431], ["N", 0.3333, 0.1667, 0.5431], ["N", 0.5, 0.5, 0.5431], ["N", 0.6667, 0.8333, 0.5431], ["N", 0.5, 0.0, 0.5431], ["N", 0.6667, 0.3333, 0.5431], ["N", 0.8333, 0.6667, 0.5431], ["N", 0.8333, 0.1667, 0.5431], ["Ga", 0.0, 0.5, 0.5003], ["Ga", 0.1667, 0.8333, 0.5003], ["Ga", 0.0, 0.0, 0.5003], ["Ga", 0.1667, 0.3333, 0.5003], ["Ga", 0.3333, 0.6667, 0.5003], ["Ga", 0.3333, 0.1667, 0.5003], ["Ga", 0.5, 0.5, 0.5003], ["Ga", 0.6667, 0.8333, 0.5003], ["Ga", 0.5, 0.0, 0.5003], ["Ga", 0.6667, 0.3333, 0.5003], ["Ga", 0.8333, 0.6667, 0.5003], ["Ga", 0.8333, 0.1667, 0.5003], ["N", 0.1667, 0.6667, 0.4863], ["N", 0.3333, 1.0, 0.4863], ["N", 0.1667, 0.1667, 0.4863], ["N", 0.3333, 0.5, 0.4863], ["N", 0.5, 0.8333, 0.4863], ["N", 0.5, 0.3333, 0.4863], ["N", 0.6667, 0.6667, 0.4863], ["N", 0.8333, 1.0, 0.4863], ["N", 0.6667, 0.1667, 0.4863], ["N", 0.8333, 0.5, 0.4863], ["N", 0.0, 0.8333, 0.4863], ["N", 1.0, 0.3333, 0.4863], ["Ga", 0.1667, 0.6667, 0.4434], ["Ga", 0.3333, 1.0, 0.4434], ["Ga", 0.1667, 0.1667, 0.4434], ["Ga", 0.3333, 0.5, 0.4434], ["Ga", 0.5, 0.8333, 0.4434], ["Ga", 0.5, 0.3333, 0.4434], ["Ga", 0.6667, 0.6667, 0.4434], ["Ga", 0.8333, 1.0, 0.4434], ["Ga", 0.6667, 0.1667, 0.4434], ["Ga", 0.8333, 0.5, 0.4434], ["Ga", 0.0, 0.8333, 0.4434], ["Ga", 1.0, 0.3333, 0.4434], ["N", 0.0, 0.5, 0.4294], ["N", 0.1667, 0.8333, 0.4294], ["N", 0.0, 0.0, 0.4294], ["N", 0.1667, 0.3333, 0.4294], ["N", 0.3333, 0.6667, 0.4294], ["N", 0.3333, 0.1667, 0.4294], ["N", 0.5, 0.5, 0.4294], ["N", 0.6667, 0.8333, 0.4294], ["N", 0.5, 0.0, 0.4294], ["N", 0.6667, 0.3333, 0.4294], ["N", 0.8333, 0.6667, 0.4294], ["N", 0.8333, 0.1667, 0.4294], ["Ga", 0.0, 0.5, 0.3866], ["Ga", 0.1667, 0.8333, 0.3866], ["Ga", 0.0, 0.0, 0.3866], ["Ga", 0.1667, 0.3333, 0.3866], ["Ga", 0.3333, 0.6667, 0.3866], ["Ga", 0.3333, 0.1667, 0.3866], ["Ga", 0.5, 0.5, 0.3866], ["Ga", 0.6667, 0.8333, 0.3866], ["Ga", 0.5, 0.0, 0.3866], ["Ga", 0.6667, 0.3333, 0.3866], ["Ga", 0.8333, 0.6667, 0.3866], ["Ga", 0.8333, 0.1667, 0.3866], ["N", 0.1667, 0.6667, 0.3726], ["N", 0.3333, 1.0, 0.3726], ["N", 0.1667, 0.1667, 0.3726], ["N", 0.3333, 0.5, 0.3726], ["N", 0.5, 0.8333, 0.3726], ["N", 0.5, 0.3333, 0.3726], ["N", 0.6667, 0.6667, 0.3726], ["N", 0.8333, 1.0, 0.3726], ["N", 0.6667, 0.1667, 0.3726], ["N", 0.8333, 0.5, 0.3726], ["N", 0.0, 0.8333, 0.3726], ["N", 1.0, 0.3333, 0.3726], ["H", 0.3333, 1.0, 0.3503], ["H", 0.1667, 0.1667, 0.3503], ["H", 0.3333, 0.5, 0.3503], ["H", 0.5, 0.8333, 0.3503], ["H", 0.6667, 0.6667, 0.3503], ["H", 0.6667, 0.1667, 0.3503], ["H", 0.8333, 0.5, 0.3503], ["H", 0.0, 0.8333, 0.3503], ["H", 1.0, 0.3333, 0.3503], ["Ga", 0.0035, 0.5092, 0.9973], ["Ga", 0.1742, 0.8387, 0.9966], ["Ga", 0.9937, 0.9985, 0.9982], ["Ga", 0.1665, 0.3412, 0.998], ["Ga", 0.3414, 0.6705, 0.9987], ["Ga", 0.3346, 0.1675, 0.0016], ["Ga", 0.5003, 0.4979, 0.0011], ["Ga", 0.6727, 0.8396, 0.0034], ["Ga", 0.5074, 0.0033, 0.0011], ["Ga", 0.6626, 0.3321, 0.9984], ["Ga", 0.836, 0.6676, 0.007], ["Ga", 0.8343, 0.1682, 0.0027], ["N", 0.1733, 0.6726, 0.0121], ["N", 0.3374, 0.0007, 0.0139], ["N", 0.1627, 0.168, 0.0117], ["N", 0.3346, 0.5018, 0.0138], ["N", 0.5046, 0.8365, 0.0151], ["N", 0.5, 0.3324, 0.0148], ["N", 0.6686, 0.6673, 0.0153], ["N", 0.8383, 0.0038, 0.0163], ["N", 0.6679, 0.1721, 0.0149], ["N", 0.8312, 0.4976, 0.0134], ["N", 0.0061, 0.8359, 0.0126], ["N", 0.9999, 0.341, 0.0133], ["Ga", 0.1679, 0.6678, 0.0556], ["Ga", 0.3339, 0.9996, 0.0567], ["Ga", 0.1657, 0.1675, 0.0558], ["Ga", 0.3329, 0.5002, 0.0565], ["Ga", 0.4997, 0.8335, 0.0573], ["Ga", 0.5005, 0.333, 0.0571], ["Ga", 0.6655, 0.6662, 0.0581], ["Ga", 0.8346, 0.0007, 0.058], ["Ga", 0.6663, 0.1674, 0.0572], ["Ga", 0.833, 0.4971, 0.0571], ["Ga", 0.0034, 0.8359, 0.0569], ["Ga", 0.0007, 0.3352, 0.0563], ["N", 0.0, 0.5, 0.0708], ["N", 0.1667, 0.8333, 0.0708], ["N", 0.0, 0.0, 0.0708], ["N", 0.1667, 0.3333, 0.0708], ["N", 0.3333, 0.6667, 0.0708], ["N", 0.3333, 0.1667, 0.0708], ["N", 0.5, 0.5, 0.0708], ["N", 0.6667, 0.8333, 0.0708], ["N", 0.5, 0.0, 0.0708], ["N", 0.6667, 0.3333, 0.0708], ["N", 0.8333, 0.6667, 0.0708], ["N", 0.8333, 0.1667, 0.0708], ["Ga", 0.0, 0.5, 0.1137], ["Ga", 0.1667, 0.8333, 0.1137], ["Ga", 0.0, 0.0, 0.1137], ["Ga", 0.1667, 0.3333, 0.1137], ["Ga", 0.3333, 0.6667, 0.1137], ["Ga", 0.3333, 0.1667, 0.1137], ["Ga", 0.5, 0.5, 0.1137], ["Ga", 0.6667, 0.8333, 0.1137], ["Ga", 0.5, 0.0, 0.1137], ["Ga", 0.6667, 0.3333, 0.1137], ["Ga", 0.8333, 0.6667, 0.1137], ["Ga", 0.8333, 0.1667, 0.1137], ["N", 0.1667, 0.6667, 0.1277], ["N", 0.3333, 1.0, 0.1277], ["N", 0.1667, 0.1667, 0.1277], ["N", 0.3333, 0.5, 0.1277], ["N", 0.5, 0.8333, 0.1277], ["N", 0.5, 0.3333, 0.1277], ["N", 0.6667, 0.6667, 0.1277], ["N", 0.8333, 1.0, 0.1277], ["N", 0.6667, 0.1667, 0.1277], ["N", 0.8333, 0.5, 0.1277], ["N", 0.0, 0.8333, 0.1277], ["N", 1.0, 0.3333, 0.1277], ["Ga", 0.1667, 0.6667, 0.1705], ["Ga", 0.3333, 1.0, 0.1705], ["Ga", 0.1667, 0.1667, 0.1705], ["Ga", 0.3333, 0.5, 0.1705], ["Ga", 0.5, 0.8333, 0.1705], ["Ga", 0.5, 0.3333, 0.1705], ["Ga", 0.6667, 0.6667, 0.1705], ["Ga", 0.8333, 1.0, 0.1705], ["Ga", 0.6667, 0.1667, 0.1705], ["Ga", 0.8333, 0.5, 0.1705], ["Ga", 0.0, 0.8333, 0.1705], ["Ga", 1.0, 0.3333, 0.1705], ["N", 0.0, 0.5, 0.1845], ["N", 0.1667, 0.8333, 0.1845], ["N", 0.0, 0.0, 0.1845], ["N", 0.1667, 0.3333, 0.1845], ["N", 0.3333, 0.6667, 0.1845], ["N", 0.3333, 0.1667, 0.1845], ["N", 0.5, 0.5, 0.1845], ["N", 0.6667, 0.8333, 0.1845], ["N", 0.5, 0.0, 0.1845], ["N", 0.6667, 0.3333, 0.1845], ["N", 0.8333, 0.6667, 0.1845], ["N", 0.8333, 0.1667, 0.1845], ["Ga", 0.0, 0.5, 0.2273], ["Ga", 0.1667, 0.8333, 0.2273], ["Ga", 0.0, 0.0, 0.2273], ["Ga", 0.1667, 0.3333, 0.2273], ["Ga", 0.3333, 0.6667, 0.2273], ["Ga", 0.3333, 0.1667, 0.2273], ["Ga", 0.5, 0.5, 0.2273], ["Ga", 0.6667, 0.8333, 0.2273], ["Ga", 0.5, 0.0, 0.2273], ["Ga", 0.6667, 0.3333, 0.2273], ["Ga", 0.8333, 0.6667, 0.2273], ["Ga", 0.8333, 0.1667, 0.2273], ["N", 0.1667, 0.6667, 0.2413], ["N", 0.3333, 1.0, 0.2413], ["N", 0.1667, 0.1667, 0.2413], ["N", 0.3333, 0.5, 0.2413], ["N", 0.5, 0.8333, 0.2413], ["N", 0.5, 0.3333, 0.2413], ["N", 0.6667, 0.6667, 0.2413], ["N", 0.8333, 1.0, 0.2413], ["N", 0.6667, 0.1667, 0.2413], ["N", 0.8333, 0.5, 0.2413], ["N", 0.0, 0.8333, 0.2413], ["N", 1.0, 0.3333, 0.2413], ["H", 0.3333, 1.0, 0.2636], ["H", 0.1667, 0.1667, 0.2636], ["H", 0.3333, 0.5, 0.2636], ["H", 0.5, 0.8333, 0.2636], ["H", 0.6667, 0.6667, 0.2636], ["H", 0.6667, 0.1667, 0.2636], ["H", 0.8333, 0.5, 0.2636], ["H", 0.0, 0.8333, 0.2636], ["H", 1.0, 0.3333, 0.2636], ["O", 0.1902, 0.0515, 0.9211], ["B", 0.7715, 0.5717, 0.6667], ["O", 0.1383, 0.3787, 0.9602], ["O", 0.8031, 0.7454, 0.7946], ["O", 0.6348, 0.5194, 0.6562], ["O", 0.7855, 0.8316, 0.919], ["Lu", 0.9845, 0.768, 0.8213], ["B", 0.1694, 0.3885, 0.9314], ["Lu", 0.5549, 0.484, 0.738], ["O", 0.8178, 0.3788, 0.8663], ["B", 0.1292, 0.1173, 0.8006], ["B", 0.6138, 0.9451, 0.7395], ["Lu", 0.1539, 0.2109, 0.8915], ["O", 0.3625, 0.6808, 0.6516], ["O", 0.5629, 0.7505, 0.8635], ["B", 0.2334, 0.4079, 0.7288], ["B", 0.6029, 0.5009, 0.8225], ["Lu", 0.3082, 0.921, 0.7186], ["O", 0.5178, 0.9853, 0.7414], ["Lu", 0.9445, 0.8604, 0.6945], ["B", 0.1862, 0.6874, 0.8431], ["B", 0.5141, 0.4477, 0.6727], ["B", 0.8099, 0.008, 0.6665], ["O", 0.2964, 0.4065, 0.9207], ["O", 0.0505, 0.3858, 0.8246], ["Lu", 0.5452, 0.6618, 0.9363], ["B", 0.7022, 0.3186, 0.9315], ["O", 0.7289, 0.8811, 0.6538], ["O", 0.6349, 0.3187, 0.9583], ["O", 0.0716, 0.3563, 0.9094], ["O", 0.6205, 0.3199, 0.9061], ["O", 0.6047, 0.2503, 0.6528], ["O", 0.6892, 0.6797, 0.7138], ["O", 0.8041, 0.1039, 0.8604], ["Lu", 0.4566, 0.3355, 0.927], ["O", 0.2571, 0.203, 0.8102], ["O", 0.3819, 0.6988, 0.9598], ["B", 0.7672, 0.3812, 0.7674], ["O", 0.0494, 0.1664, 0.7859], ["B", 0.8185, 0.8793, 0.947], ["O", 0.9483, 0.9505, 0.9591], ["O", 0.8675, 0.6966, 0.6546], ["O", 0.4522, 0.0616, 0.867], ["O", 0.8786, 0.0235, 0.6929], ["B", 0.9352, 0.567, 0.9366], ["B", 0.1286, 0.68, 0.7652], ["O", 0.5034, 0.4381, 0.8417], ["Lu", 0.3839, 0.8484, 0.9304], ["B", 0.6762, 0.6704, 0.7846], ["O", 0.0576, 0.7738, 0.719], ["Lu", 0.3422, 0.6423, 0.7778], ["O", 0.1094, 0.5523, 0.7724], ["B", 0.3735, 0.7989, 0.6648], ["O", 0.9777, 0.4905, 0.6543], ["O", 0.0607, 0.9719, 0.8031], ["Lu", 0.6663, 0.1666, 0.8797], ["O", 0.6957, 0.8305, 0.9638], ["O", 0.2381, 0.7822, 0.8192], ["O", 0.4968, 0.3895, 0.6981], ["O", 0.7257, 0.0003, 0.758], ["O", 0.6181, 0.2708, 0.8174], ["Lu", 0.0325, 0.443, 0.8691], ["B", 0.6828, 0.1039, 0.9509], ["O", 0.6177, 0.7075, 0.7607], ["O", 0.4722, 0.1195, 0.6979], ["O", 0.2914, 0.4936, 0.8105], ["O", 0.3604, 0.2707, 0.8819], ["O", 0.8033, 0.4982, 0.6851], ["B", 0.7343, 0.3977, 0.8162], ["O", 0.8, 0.1514, 0.8088], ["O", 0.2454, 0.3884, 0.6976], ["O", 0.199, 0.3657, 0.8564], ["B", 0.8072, 0.0746, 0.8315], ["Lu", 0.6082, 0.0878, 0.785], ["O", 0.545, 0.0125, 0.9599], ["Lu", 0.7691, 0.531, 0.8847], ["O", 0.4133, 0.6889, 0.9037], ["B", 0.0062, 0.7881, 0.745], ["O", 0.8446, 0.1366, 0.6536], ["B", 0.3707, 0.8869, 0.8085], ["O", 0.2134, 0.9733, 0.8571], ["B", 0.9004, 0.4533, 0.6796], ["B", 0.1864, 0.4147, 0.8289], ["O", 0.9085, 0.3687, 0.6991], ["B", 0.5316, 0.1825, 0.6751], ["Lu", 0.4101, 0.5165, 0.8726], ["O", 0.0989, 0.332, 0.7371], ["O", 0.6912, 0.4314, 0.7555], ["Lu", 0.0018, 0.2552, 0.6928], ["O", 0.5799, 0.5425, 0.9022], ["O", 0.8067, 0.9532, 0.825], ["O", 0.8431, 0.433, 0.9278], ["O", 0.0031, 0.0178, 0.8795], ["O", 0.2584, 0.7745, 0.7557], ["O", 0.8744, 0.7474, 0.8627], ["O", 0.5655, 0.9263, 0.8969], ["B", 0.5127, 0.7943, 0.8858], ["O", 0.2461, 0.6263, 0.8575], ["O", 0.7991, 0.1264, 0.9641], ["Lu", 0.7928, 0.89, 0.8714], ["O", 0.2244, 0.9064, 0.9565], ["O", 0.9511, 0.6628, 0.9154], ["O", 0.9399, 0.8654, 0.7442], ["O", 0.7359, 0.5179, 0.8283], ["O", 0.5139, 0.4943, 0.9618], ["O", 0.6, 0.8374, 0.7208], ["Lu", 0.3946, 0.1926, 0.839], ["B", 0.6462, 0.7519, 0.7301], ["O", 0.3029, 0.1473, 0.6524], ["O", 0.699, 0.1813, 0.926], ["Lu", 0.8762, 0.9613, 0.7802], ["O", 0.4315, 0.9279, 0.6504], ["O", 0.3518, 0.4937, 0.7436], ["O", 0.0481, 0.6451, 0.8491], ["O", 0.3176, 0.7873, 0.6912], ["O", 0.4023, 0.0207, 0.8053], ["O", 0.1552, 0.3353, 0.6519], ["O", 0.5763, 0.5439, 0.7956], ["O", 0.0505, 0.994, 0.6518], ["O", 0.3294, 0.1594, 0.961], ["O", 0.4656, 0.8486, 0.7991], ["Lu", 0.9781, 0.3224, 0.781], ["B", 0.2422, 0.0356, 0.9464], ["O", 0.2685, 0.868, 0.895], ["Lu", 0.0586, 0.8677, 0.894], ["O", 0.0268, 0.7231, 0.7698], ["B", 0.3153, 0.966, 0.873], ["B", 0.2725, 0.3957, 0.6685], ["O", 0.4045, 0.4438, 0.6558], ["O", 0.7772, 0.2706, 0.7584], ["B", 0.1823, 0.0572, 0.6663], ["O", 0.8384, 0.4345, 0.7952], ["O", 0.1716, 0.014, 0.6942], ["O", 0.006, 0.5998, 0.9624]]}, "structure_after_r2scan": {"lattice_angstrom": [[9.567, 5.524, 0.0], [-9.567, 5.524, 0.0], [0.0, 0.0, 45.702]], "sites_fractional": [["Ga", 0.9956, 0.4991, 0.6155], ["Ga", 0.1871, 0.8367, 0.613], ["Ga", 0.0086, 0.0002, 0.6137], ["Ga", 0.1635, 0.3331, 0.6123], ["Ga", 0.3358, 0.664, 0.613], ["Ga", 0.328, 0.1664, 0.6133], ["Ga", 0.5007, 0.4997, 0.6145], ["Ga", 0.6741, 0.8405, 0.6154], ["Ga", 0.486, 0.9883, 0.6131], ["Ga", 0.6578, 0.3216, 0.6147], ["Ga", 0.8393, 0.6731, 0.6144], ["Ga", 0.8338, 0.1611, 0.6142], ["N", 0.1646, 0.6608, 0.5997], ["N", 0.3359, 0.0086, 0.5973], ["N", 0.1659, 0.1696, 0.5987], ["N", 0.3349, 0.4976, 0.5995], ["N", 0.5049, 0.8327, 0.5999], ["N", 0.4981, 0.333, 0.6009], ["N", 0.6681, 0.6693, 0.6016], ["N", 0.8418, 0.9996, 0.5993], ["N", 0.6628, 0.157, 0.6011], ["N", 0.8252, 0.4957, 0.6017], ["N", 0.0103, 0.8322, 0.6005], ["N", 0.9958, 0.3332, 0.6004], ["Ga", 0.1658, 0.6657, 0.5571], ["Ga", 0.3335, 0.0011, 0.5558], ["Ga", 0.1663, 0.1667, 0.5566], ["Ga", 0.3336, 0.4997, 0.5569], ["Ga", 0.5016, 0.8337, 0.5572], ["Ga", 0.4996, 0.3333, 0.5576], ["Ga", 0.6667, 0.6676, 0.5579], ["Ga", 0.8346, 0.9999, 0.5572], ["Ga", 0.6661, 0.1649, 0.5577], ["Ga", 0.8322, 0.4994, 0.5581], ["Ga", 0.0018, 0.8334, 0.5574], ["Ga", 0.9991, 0.3333, 0.5575], ["N", 0.0, 0.5, 0.5431], ["N", 0.1667, 0.8333, 0.5431], ["N", 0.0, 0.0, 0.5431], ["N", 0.1667, 0.3333, 0.5431], ["N", 0.3333, 0.6667, 0.5431], ["N", 0.3333, 0.1667, 0.5431], ["N", 0.5, 0.5, 0.5431], ["N", 0.6667, 0.8333, 0.5431], ["N", 0.5, 0.0, 0.5431], ["N", 0.6667, 0.3333, 0.5431], ["N", 0.8333, 0.6667, 0.5431], ["N", 0.8333, 0.1667, 0.5431], ["Ga", 0.0, 0.5, 0.5003], ["Ga", 0.1667, 0.8333, 0.5003], ["Ga", 0.0, 0.0, 0.5003], ["Ga", 0.1667, 0.3333, 0.5003], ["Ga", 0.3333, 0.6667, 0.5003], ["Ga", 0.3333, 0.1667, 0.5003], ["Ga", 0.5, 0.5, 0.5003], ["Ga", 0.6667, 0.8333, 0.5003], ["Ga", 0.5, 0.0, 0.5003], ["Ga", 0.6667, 0.3333, 0.5003], ["Ga", 0.8333, 0.6667, 0.5003], ["Ga", 0.8333, 0.1667, 0.5003], ["N", 0.1667, 0.6667, 0.4863], ["N", 0.3333, 1.0, 0.4863], ["N", 0.1667, 0.1667, 0.4863], ["N", 0.3333, 0.5, 0.4863], ["N", 0.5, 0.8333, 0.4863], ["N", 0.5, 0.3333, 0.4863], ["N", 0.6667, 0.6667, 0.4863], ["N", 0.8333, 1.0, 0.4863], ["N", 0.6667, 0.1667, 0.4863], ["N", 0.8333, 0.5, 0.4863], ["N", 0.0, 0.8333, 0.4863], ["N", 1.0, 0.3333, 0.4863], ["Ga", 0.1667, 0.6667, 0.4434], ["Ga", 0.3333, 1.0, 0.4434], ["Ga", 0.1667, 0.1667, 0.4434], ["Ga", 0.3333, 0.5, 0.4434], ["Ga", 0.5, 0.8333, 0.4434], ["Ga", 0.5, 0.3333, 0.4434], ["Ga", 0.6667, 0.6667, 0.4434], ["Ga", 0.8333, 1.0, 0.4434], ["Ga", 0.6667, 0.1667, 0.4434], ["Ga", 0.8333, 0.5, 0.4434], ["Ga", 0.0, 0.8333, 0.4434], ["Ga", 1.0, 0.3333, 0.4434], ["N", 0.0, 0.5, 0.4294], ["N", 0.1667, 0.8333, 0.4294], ["N", 0.0, 0.0, 0.4294], ["N", 0.1667, 0.3333, 0.4294], ["N", 0.3333, 0.6667, 0.4294], ["N", 0.3333, 0.1667, 0.4294], ["N", 0.5, 0.5, 0.4294], ["N", 0.6667, 0.8333, 0.4294], ["N", 0.5, 0.0, 0.4294], ["N", 0.6667, 0.3333, 0.4294], ["N", 0.8333, 0.6667, 0.4294], ["N", 0.8333, 0.1667, 0.4294], ["Ga", 0.0, 0.5, 0.3866], ["Ga", 0.1667, 0.8333, 0.3866], ["Ga", 0.0, 0.0, 0.3866], ["Ga", 0.1667, 0.3333, 0.3866], ["Ga", 0.3333, 0.6667, 0.3866], ["Ga", 0.3333, 0.1667, 0.3866], ["Ga", 0.5, 0.5, 0.3866], ["Ga", 0.6667, 0.8333, 0.3866], ["Ga", 0.5, 0.0, 0.3866], ["Ga", 0.6667, 0.3333, 0.3866], ["Ga", 0.8333, 0.6667, 0.3866], ["Ga", 0.8333, 0.1667, 0.3866], ["N", 0.1667, 0.6667, 0.3726], ["N", 0.3333, 1.0, 0.3726], ["N", 0.1667, 0.1667, 0.3726], ["N", 0.3333, 0.5, 0.3726], ["N", 0.5, 0.8333, 0.3726], ["N", 0.5, 0.3333, 0.3726], ["N", 0.6667, 0.6667, 0.3726], ["N", 0.8333, 1.0, 0.3726], ["N", 0.6667, 0.1667, 0.3726], ["N", 0.8333, 0.5, 0.3726], ["N", 0.0, 0.8333, 0.3726], ["N", 1.0, 0.3333, 0.3726], ["H", 0.3333, 1.0, 0.3503], ["H", 0.1667, 0.1667, 0.3503], ["H", 0.3333, 0.5, 0.3503], ["H", 0.5, 0.8333, 0.3503], ["H", 0.6667, 0.6667, 0.3503], ["H", 0.6667, 0.1667, 0.3503], ["H", 0.8333, 0.5, 0.3503], ["H", 0.0, 0.8333, 0.3503], ["H", 1.0, 0.3333, 0.3503], ["Ga", 0.002, 0.5069, 0.9968], ["Ga", 0.1736, 0.8391, 0.9975], ["Ga", 0.9902, 0.9926, 0.998], ["Ga", 0.1653, 0.3409, 0.9981], ["Ga", 0.3378, 0.6692, 0.9983], ["Ga", 0.3373, 0.1686, 0.0016], ["Ga", 0.5024, 0.4989, 0.0007], ["Ga", 0.669, 0.8375, 0.0036], ["Ga", 0.5056, 0.0023, 0.0005], ["Ga", 0.6646, 0.3329, 0.9973], ["Ga", 0.8371, 0.6663, 0.0054], ["Ga", 0.8315, 0.1668, 0.0011], ["N", 0.1705, 0.671, 0.0123], ["N", 0.3377, 0.001, 0.0144], ["N", 0.1618, 0.1659, 0.0109], ["N", 0.3352, 0.5016, 0.0136], ["N", 0.5015, 0.8353, 0.015], ["N", 0.5022, 0.3335, 0.0146], ["N", 0.6703, 0.668, 0.0151], ["N", 0.8367, 0.0033, 0.0155], ["N", 0.6664, 0.1708, 0.0145], ["N", 0.8309, 0.4966, 0.0138], ["N", 0.0059, 0.835, 0.0134], ["N", 0.9972, 0.3381, 0.0132], ["Ga", 0.1673, 0.6673, 0.0554], ["Ga", 0.3342, 0.9996, 0.0567], ["Ga", 0.1652, 0.1671, 0.0554], ["Ga", 0.3332, 0.5004, 0.0562], ["Ga", 0.4991, 0.8335, 0.0571], ["Ga", 0.5012, 0.3334, 0.0568], ["Ga", 0.6662, 0.6663, 0.0577], ["Ga", 0.8345, 0.0012, 0.0574], ["Ga", 0.6662, 0.1675, 0.0566], ["Ga", 0.8327, 0.4973, 0.0567], ["Ga", 0.0027, 0.8351, 0.0568], ["Ga", 0.9996, 0.3347, 0.0559], ["N", 0.0, 0.5, 0.0708], ["N", 0.1667, 0.8333, 0.0708], ["N", 0.0, 0.0, 0.0708], ["N", 0.1667, 0.3333, 0.0708], ["N", 0.3333, 0.6667, 0.0708], ["N", 0.3333, 0.1667, 0.0708], ["N", 0.5, 0.5, 0.0708], ["N", 0.6667, 0.8333, 0.0708], ["N", 0.5, 0.0, 0.0708], ["N", 0.6667, 0.3333, 0.0708], ["N", 0.8333, 0.6667, 0.0708], ["N", 0.8333, 0.1667, 0.0708], ["Ga", 0.0, 0.5, 0.1137], ["Ga", 0.1667, 0.8333, 0.1137], ["Ga", 0.0, 0.0, 0.1137], ["Ga", 0.1667, 0.3333, 0.1137], ["Ga", 0.3333, 0.6667, 0.1137], ["Ga", 0.3333, 0.1667, 0.1137], ["Ga", 0.5, 0.5, 0.1137], ["Ga", 0.6667, 0.8333, 0.1137], ["Ga", 0.5, 0.0, 0.1137], ["Ga", 0.6667, 0.3333, 0.1137], ["Ga", 0.8333, 0.6667, 0.1137], ["Ga", 0.8333, 0.1667, 0.1137], ["N", 0.1667, 0.6667, 0.1277], ["N", 0.3333, 1.0, 0.1277], ["N", 0.1667, 0.1667, 0.1277], ["N", 0.3333, 0.5, 0.1277], ["N", 0.5, 0.8333, 0.1277], ["N", 0.5, 0.3333, 0.1277], ["N", 0.6667, 0.6667, 0.1277], ["N", 0.8333, 1.0, 0.1277], ["N", 0.6667, 0.1667, 0.1277], ["N", 0.8333, 0.5, 0.1277], ["N", 0.0, 0.8333, 0.1277], ["N", 1.0, 0.3333, 0.1277], ["Ga", 0.1667, 0.6667, 0.1705], ["Ga", 0.3333, 1.0, 0.1705], ["Ga", 0.1667, 0.1667, 0.1705], ["Ga", 0.3333, 0.5, 0.1705], ["Ga", 0.5, 0.8333, 0.1705], ["Ga", 0.5, 0.3333, 0.1705], ["Ga", 0.6667, 0.6667, 0.1705], ["Ga", 0.8333, 1.0, 0.1705], ["Ga", 0.6667, 0.1667, 0.1705], ["Ga", 0.8333, 0.5, 0.1705], ["Ga", 0.0, 0.8333, 0.1705], ["Ga", 1.0, 0.3333, 0.1705], ["N", 0.0, 0.5, 0.1845], ["N", 0.1667, 0.8333, 0.1845], ["N", 0.0, 0.0, 0.1845], ["N", 0.1667, 0.3333, 0.1845], ["N", 0.3333, 0.6667, 0.1845], ["N", 0.3333, 0.1667, 0.1845], ["N", 0.5, 0.5, 0.1845], ["N", 0.6667, 0.8333, 0.1845], ["N", 0.5, 0.0, 0.1845], ["N", 0.6667, 0.3333, 0.1845], ["N", 0.8333, 0.6667, 0.1845], ["N", 0.8333, 0.1667, 0.1845], ["Ga", 0.0, 0.5, 0.2273], ["Ga", 0.1667, 0.8333, 0.2273], ["Ga", 0.0, 0.0, 0.2273], ["Ga", 0.1667, 0.3333, 0.2273], ["Ga", 0.3333, 0.6667, 0.2273], ["Ga", 0.3333, 0.1667, 0.2273], ["Ga", 0.5, 0.5, 0.2273], ["Ga", 0.6667, 0.8333, 0.2273], ["Ga", 0.5, 0.0, 0.2273], ["Ga", 0.6667, 0.3333, 0.2273], ["Ga", 0.8333, 0.6667, 0.2273], ["Ga", 0.8333, 0.1667, 0.2273], ["N", 0.1667, 0.6667, 0.2413], ["N", 0.3333, 1.0, 0.2413], ["N", 0.1667, 0.1667, 0.2413], ["N", 0.3333, 0.5, 0.2413], ["N", 0.5, 0.8333, 0.2413], ["N", 0.5, 0.3333, 0.2413], ["N", 0.6667, 0.6667, 0.2413], ["N", 0.8333, 1.0, 0.2413], ["N", 0.6667, 0.1667, 0.2413], ["N", 0.8333, 0.5, 0.2413], ["N", 0.0, 0.8333, 0.2413], ["N", 1.0, 0.3333, 0.2413], ["H", 0.3333, 1.0, 0.2636], ["H", 0.1667, 0.1667, 0.2636], ["H", 0.3333, 0.5, 0.2636], ["H", 0.5, 0.8333, 0.2636], ["H", 0.6667, 0.6667, 0.2636], ["H", 0.6667, 0.1667, 0.2636], ["H", 0.8333, 0.5, 0.2636], ["H", 0.0, 0.8333, 0.2636], ["H", 1.0, 0.3333, 0.2636], ["O", 0.1792, 0.0577, 0.9257], ["B", 0.7678, 0.5708, 0.6674], ["O", 0.1336, 0.3871, 0.9616], ["O", 0.8016, 0.7578, 0.7993], ["O", 0.6304, 0.514, 0.6568], ["O", 0.7655, 0.8069, 0.9205], ["Lu", 0.9959, 0.805, 0.8283], ["B", 0.1696, 0.3953, 0.9328], ["Lu", 0.5481, 0.4854, 0.7419], ["O", 0.7999, 0.3838, 0.8587], ["B", 0.1397, 0.1313, 0.7966], ["B", 0.6037, 0.9344, 0.7399], ["Lu", 0.1501, 0.2121, 0.8945], ["O", 0.3388, 0.6616, 0.6525], ["O", 0.5475, 0.7501, 0.8617], ["B", 0.2272, 0.4101, 0.7299], ["B", 0.5863, 0.4951, 0.8235], ["Lu", 0.2946, 0.9127, 0.7204], ["O", 0.502, 0.9682, 0.7422], ["Lu", 0.9377, 0.8582, 0.6963], ["B", 0.1625, 0.6795, 0.8456], ["B", 0.5126, 0.4451, 0.6747], ["B", 0.8041, 0.0065, 0.6672], ["O", 0.2958, 0.4063, 0.9237], ["O", 0.0319, 0.3721, 0.8266], ["Lu", 0.5269, 0.6529, 0.9355], ["B", 0.7131, 0.3184, 0.9299], ["O", 0.7187, 0.8804, 0.6546], ["O", 0.6486, 0.3259, 0.9572], ["O", 0.0776, 0.3683, 0.9102], ["O", 0.6381, 0.3384, 0.9053], ["O", 0.5998, 0.2431, 0.6527], ["O", 0.6961, 0.6809, 0.7139], ["O", 0.7849, 0.112, 0.8608], ["Lu", 0.4611, 0.3371, 0.9259], ["O", 0.2733, 0.2146, 0.8033], ["O", 0.369, 0.6985, 0.9592], ["B", 0.7381, 0.3673, 0.7762], ["O", 0.0513, 0.1778, 0.7848], ["B", 0.7985, 0.8596, 0.9482], ["O", 0.9295, 0.9185, 0.9601], ["O", 0.8626, 0.6968, 0.6557], ["O", 0.4059, 0.0406, 0.8708], ["O", 0.8721, 0.0211, 0.6935], ["B", 0.9206, 0.5489, 0.9367], ["B", 0.1111, 0.6766, 0.768], ["O", 0.4761, 0.4233, 0.8405], ["Lu", 0.3694, 0.8461, 0.9292], ["B", 0.6788, 0.6793, 0.7875], ["O", 0.0485, 0.7737, 0.7212], ["Lu", 0.3233, 0.633, 0.7803], ["O", 0.0928, 0.5505, 0.7767], ["B", 0.3242, 0.768, 0.6639], ["O", 0.9793, 0.4952, 0.6547], ["O", 0.0705, 0.9869, 0.8011], ["Lu", 0.6287, 0.1599, 0.8763], ["O", 0.6777, 0.8271, 0.9639], ["O", 0.2243, 0.7864, 0.8242], ["O", 0.5011, 0.3925, 0.7006], ["O", 0.7132, 0.9929, 0.759], ["O", 0.5999, 0.2475, 0.8304], ["Lu", 0.0102, 0.4344, 0.8709], ["B", 0.6717, 0.0992, 0.9491], ["O", 0.6296, 0.7109, 0.7609], ["O", 0.4656, 0.0997, 0.6963], ["O", 0.277, 0.4913, 0.8142], ["O", 0.3531, 0.2595, 0.884], ["O", 0.8013, 0.4973, 0.6855], ["B", 0.7318, 0.3794, 0.8307], ["O", 0.7908, 0.1341, 0.8079], ["O", 0.2431, 0.3838, 0.6992], ["O", 0.1834, 0.3475, 0.8569], ["B", 0.8114, 0.0821, 0.8333], ["Lu", 0.5943, 0.0752, 0.7861], ["O", 0.5353, 0.0079, 0.9593], ["Lu", 0.7486, 0.546, 0.8815], ["O", 0.399, 0.6875, 0.9027], ["B", 0.9962, 0.7891, 0.7474], ["O", 0.8409, 0.1358, 0.6542], ["B", 0.3552, 0.881, 0.8116], ["O", 0.1658, 0.9634, 0.8612], ["B", 0.8984, 0.4531, 0.6797], ["B", 0.1674, 0.4019, 0.8307], ["O", 0.9023, 0.3641, 0.6986], ["B", 0.5267, 0.1757, 0.6751], ["Lu", 0.3921, 0.5174, 0.8696], ["O", 0.0918, 0.3416, 0.7374], ["O", 0.6561, 0.415, 0.7655], ["Lu", 0.9988, 0.253, 0.6935], ["O", 0.5617, 0.5405, 0.8999], ["O", 0.8449, 0.9788, 0.8307], ["O", 0.862, 0.4112, 0.9281], ["O", 0.9706, 0.0245, 0.8922], ["O", 0.2414, 0.7676, 0.7578], ["O", 0.8636, 0.7645, 0.8668], ["O", 0.5538, 0.9242, 0.8954], ["B", 0.4976, 0.7911, 0.8845], ["O", 0.2182, 0.6115, 0.8594], ["O", 0.7898, 0.1265, 0.9627], ["Lu", 0.7754, 0.9031, 0.8751], ["O", 0.2192, 0.9071, 0.9581], ["O", 0.9081, 0.638, 0.9175], ["O", 0.9344, 0.8703, 0.7461], ["O", 0.7129, 0.5111, 0.8321], ["O", 0.52, 0.4969, 0.9617], ["O", 0.5979, 0.8317, 0.721], ["Lu", 0.376, 0.1851, 0.8393], ["B", 0.6524, 0.7527, 0.7304], ["O", 0.3017, 0.1436, 0.6529], ["O", 0.6812, 0.1704, 0.9235], ["Lu", 0.8743, 0.9704, 0.7829], ["O", 0.3344, 0.8746, 0.6432], ["O", 0.344, 0.4946, 0.7455], ["O", 0.0258, 0.6399, 0.8512], ["O", 0.297, 0.7765, 0.6915], ["O", 0.3907, 0.0156, 0.8074], ["O", 0.1536, 0.3327, 0.6531], ["O", 0.5697, 0.5592, 0.7986], ["O", 0.0482, 0.9955, 0.653], ["O", 0.3477, 0.1619, 0.9614], ["O", 0.445, 0.8365, 0.8018], ["Lu", 0.9616, 0.322, 0.7824], ["B", 0.2449, 0.0401, 0.9483], ["O", 0.2228, 0.8543, 0.8988], ["Lu", 0.0161, 0.8642, 0.9049], ["O", 0.011, 0.7203, 0.7718], ["B", 0.2679, 0.9517, 0.8767], ["B", 0.2701, 0.3925, 0.6701], ["O", 0.4021, 0.44, 0.6579], ["O", 0.7541, 0.267, 0.762], ["B", 0.1805, 0.0552, 0.6671], ["O", 0.8101, 0.4041, 0.8032], ["O", 0.1707, 0.014, 0.6953], ["O", 0.9899, 0.5949, 0.9628]]}, "definitions": "The barrier for holes is the channel's valence edge less the insulator's, and that for electrons is the insulator's conduction edge less the channel's. By our own rule, the glass's valence edge passes over one filled level for every 20 anions, which in oxides usually puts it 0.2 to 0.7 eV under the highest, and with nitrogen can put it further. Its conduction edge passes over up to as many empty levels that are spread over fewer than ten atoms.", "run_times": ["r²SCAN and HSE06 on the channel's crystal (4 atoms): 11 s on 16 vCPUs (Intel Xeon).", "melt, quench and vibrations of the glass with PET-MAD, 6 runs (120 atoms): 993 to 2,973 s each on 4 vCPUs (AMD EPYC, Intel Xeon).", "r²SCAN relaxation of the glass in the DFT code, 6 runs (120 atoms): 394 to 1,759 s each on 16 vCPUs (Intel Xeon).", "levels of the glass in the DFT code, once with HSE06 and twice with dielectric-dependent PBE0, 6 runs (120 atoms): 572 to 1,559 s each on 16 vCPUs (Intel Xeon).", "melt and quench of the insulator on the channel with PET-MAD, 10 runs (302 atoms): 562 to 1,862 s each on 16 vCPUs (AMD EPYC, Intel Xeon).", "r²SCAN relaxation of the stack in the DFT code, 10 runs (392 atoms): 694 to 1,158 s each on 16 vCPUs (Intel Xeon)."]}